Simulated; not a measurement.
{"formula": "LaYGe", "space_group": "I4/mmm", "property": "relaxed structure and formation energy", "method": {"name": "r²SCAN", "program": "dft", "known_error": "On alloys and other crystals with few anions or none in our tests, it missed measured formation enthalpies by 0.05 eV per atom and volumes by 1.5% on average. Its competing phases and elements may have used any of our builds. Put on one zero, their energies agreed within 0.13 meV per atom in nine of ten, but about one magnetic run in fifty ended in another state."}, "notes": ["A learned potential took the relaxation's first steps, and DFT finished it. No distortion of lower symmetry was looked for, except any that an order of spins or orbitals brings, so the crystal may be unstable against one.", "The hull is built from a list of measured and predicted phases of these elements, in the same method. Most of those were relaxed by a learned potential and then loosely by DFT, which in a few left the potential's cell as it was.", "In our tests the cohesive energies of 22 transition metals missed by 0.4 eV per atom on average, and a compound carries its elements' errors in proportion.", "The states at the Fermi level are averaged over about 0.1 eV.", "The formation energy is relative to double hcp La, hcp Y (ferromagnetic in r²SCAN, unlike the real metal; the moments lower that metal by about 40 meV per Y atom) and diamond Ge.", "Our list of phases has no other structure of this formula, so none was compared.", "r²SCAN can give a metal moments that are too large, or that the real one lacks, and can choose the wrong order."], "structure": {"cell": {"a": 4.541, "c": 16.719}, "sites": [["La", "4e", 0, 0, 0.181], ["Y", "4c", 0, 0.5, 0], ["Ge", "4e", 0, 0, 0.3748]], "relaxed_in": "r²SCAN", "before_relaxation": {"source": "a calculated one from the Alexandria database", "space_group": "I4/mmm", "cell": {"a": 4.537, "c": 16.685}, "sites": [["La", "4e", 0, 0, 0.1803], ["Y", "4c", 0, 0.5, 0], ["Ge", "4e", 0, 0, 0.3732]]}}, "values": {"formation_energy_eV_per_atom": -0.768, "energy_above_hull_meV_per_atom": 36, "cohesive_energy_eV_per_atom": 4.74, "band_gap_eV": 0.0, "states_at_fermi_level_per_eV_per_atom": 0.6, "unenhanced_sommerfeld_coefficient_mJ_per_K2_per_mol_of_atoms": 1.42, "density_g_per_cm3": 5.79, "volume_Å3_per_atom": 28.73, "magnetic_order": "ferromagnetic", "kind_of_order_is_decided_in_this_method": true, "net_moment_μB_per_formula_unit": 0.95, "dimensions_of_bonding": 3, "is_polar": false, "nearest_neighbours_Å": {"Y–Ge": 3.09, "La–Ge": 3.24}, "neighbours": {"La": "5 Ge (1 at 3.24 and 4 at 3.34 Å), 4 Y at 3.78 Å and 4 La at 3.95 Å", "Y": "4 Ge at 3.09 Å, 4 Y at 3.21 Å and 4 La at 3.78 Å", "Ge": "4 Y at 3.09 Å and 5 La (1 at 3.24 and 4 at 3.34 Å)"}, "lowest_mixture_of_other_formulas": [{"formula": "Y5Ge3", "space_group": "P6_3/mcm", "share_of_atoms": 0.533, "formation_energy_eV_per_atom": -0.927, "structure_is_from": "the Materials Project"}, {"formula": "La7Ge3", "space_group": "P6_3mc", "share_of_atoms": 0.444, "formation_energy_eV_per_atom": -0.696, "structure_is_from": "Alexandria"}, {"formula": "La", "share_of_atoms": 0.022}], "energy_above_that_mixture_meV_per_atom": 36}, "notes_on_the_results": {"notes": ["The relaxed crystal is itself among the listed phases, one built by analogy with a form of LaScGe."]}, "run_times": {"relaxation_and_ground_state": ["The learned potential PET-MAD, first guess at the structure, which DFT may not use (6 atoms): 11 s on 4 vCPUs (AMD EPYC).", "r²SCAN single point, 11 runs: from 7 s (6 atoms, 243 k-points, light settings) to 34 s (6 atoms, 243 k-points, spin-polarised, light settings) on 4 vCPUs (AMD EPYC), summing to 3.6 min.", "r²SCAN single point, 4 runs (12 atoms, spin-polarised): from 21 s to 25 s (both of those: 144 k-points, light settings) on 16 vCPUs (AMD EPYC), summing to 92 s.", "r²SCAN relaxation (6 atoms, 243 k-points, spin-polarised, 6 steps): 13 s on 16 vCPUs (AMD EPYC).", "r²SCAN single point with band energies (6 atoms, 512 k-points, bands at 128 k-points, spin-polarised): 16 s on 16 vCPUs (AMD EPYC).", "Together these used 47 vCPU-minutes."]}}